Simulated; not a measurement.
{"material": "amorphous SiO₂/largely crystalline HfO₂ with an oxide layer of Tm, at 10.9×10¹⁴ cations/cm²", "family": "thinner and thicker dipole layers between amorphous silica and largely crystalline hafnia", "design": {"dopant": "Tm", "codopant": null, "share": 50, "cations": 12}, "added_cations_1e14_per_cm2": {"Tm": 10.88}, "method": "Learned potentials made this structure. NEP89 quenched the two films, and PET-MAD relaxed them, and then, with every mass set to 25 u, melted the middle of the stack at 5000 K, held it at 3200 K for 4.5 ps, cooled it to 1400 K in 9 ps and then to 100 K, and relaxed it. r²SCAN in our DFT code at 500 eV (PAW, Γ point, dipole correction) then relaxed it for up to 12 steps, towards 0.12 eV/Å. Atoms tagged 0 stayed where the potentials put them, and those tagged 2 moved as one body. The undoped stacks' and crystalline oxides' values were calculated beforehand in our DFT code, with the same PAW files. A threshold shift is the vacuum step of a blank, which is the same stack with a layer of HfO₂, less this stack's. The learned potential is poor for open 4f shells, so it melted Lu in place of Tm, and only the DFT relaxation tells the two apart. There Tm is trivalent, with its 4f electrons held in the core, so their levels are left out of the gap. The blank's layer has as many cations as this one. What HSE06 adds to the blank is taken from a blank with eight. No cell was tested for whether bonds still join the silica to the hafnia.", "check_against_measurements": "At this dose the method failed its check. With La, Al and Y, mean shifts from the blank were 0.37 V off, where predicting no shift gives 0.29, though the three came out in the measured order. From the stack with no layer, which wasn't the check's zero, they were 0.20 V off. The measured values were interpolated or scaled from other doses, and the other elements and quantities are unchecked at this one. No measured shift was compared for Tm.", "limits": "There is no silicon channel, gate metal or fixed charge, and the layer was put at the interface by hand. The potentials have no explicit long-range electrostatics. PET-MAD's energies favour large dipoles more than r²SCAN's do, so it probably exaggerates differences between layers. The slab's free faces can set its gap. The melt's height is fixed by an assumed volume for each oxide, which the added thickness mostly repeats.", "note": "This is one small glass. Its step scatters from glass to glass by 0.6 to 1.2 V, depending on the layer, so only the mean of many is a prediction. A state's shares are as our DFT code divides it among the atoms, and another division would give other shares.", "caution": "Some of these results are doubtful; see the notes after them.", "zero_of_the_shifts": "The blank only adds HfO₂ to HfO₂, which should shift nothing, yet its vacuum step lies 0.41 ± 0.05 V from that of the stack with no layer, for an unknown cause. So the zero of these shifts is unsure by about that much, and those from the blank were mostly more negative than the measured ones. This layer's mean shift is negative from the blank and positive from the stack with no layer, so the calculation doesn't show which way it moves a threshold.", "threshold_shift_of_all_cells_V": {"mean": -0.392, "standard_error": 0.08, "cells": 128, "mean_from_the_stack_with_no_layer": 0.018}, "r2SCAN": {"vacuum_step_hafnia_less_silica_eV": -1.601, "slab_gap_eV": 4.07, "highest_filled_state_shares": {"Si": 0.01, "O": 0.95, "Hf": 0.01, "Tm": 0.03}, "lowest_empty_state_shares": {"Si": 0.0, "O": 0.39, "Hf": 0.61, "Tm": 0.0}, "threshold_shift_V": -0.122, "largest_force_left_eV_per_angstrom": 0.097, "dopants": {"Tm": {"effective_coordination_number": 5.03, "oxygen_bond_angstrom": 2.187, "share_of_its_oxygens_on_Si": 0.54, "share_of_its_oxygens_on_Hf": 0.32}}, "Si_O_Si_bridges": 39, "oxygens_on_one_Si": 18, "O_O_bonds": 0}, "structure_from_the_learned_potentials": {"cell_angstrom": [10.5, 10.5, 30.0], "elements": "Si Si O O Si O O Si O Si Si Si O O O O Si Si O O O O Si O O O O O Si O Si O O O O O Si O Si O Si O O O O O O O O O Si O Si Si Si Si O Si O O O O O Si Si O O O O O O Si O O O O O O Hf O O O O O Hf O O Hf O Hf O O Hf O O O Hf Hf O Hf Hf O O Hf O O O O Hf Hf O Hf Hf Hf O O O O Hf O O O O O O O Hf O Hf Hf O O Hf O O O O Hf Hf Hf O Hf O O O O Tm O O Tm O Tm O O Tm Tm O Tm Tm O O Tm O O O O O O O Tm Tm Tm Tm O", "tags": "100111101110010111010010101001011010100111000111111010001110000100111010112212212112222221111121121222211212222121211112221111112122212121211122111111111111111111111111111111", "positions_angstrom": [[0.459, 6.922, 17.013], [10.06, 7.42, 6.127], [2.42, 7.739, 7.266], [3.375, 8.034, 9.653], [0.377, 10.08, 13.284], [0.762, 3.502, 9.302], [5.499, 6.656, 12.367], [6.4, 3.985, 6.674], [5.415, 9.695, 10.038], [4.632, 0.015, 14.033], [7.898, 2.24, 11.204], [7.18, 6.887, 5.821], [9.618, 8.591, 7.179], [2.517, 0.961, 17.232], [2.889, 2.609, 8.19], [0.413, 9.476, 9.474], [10.373, 3.757, 10.618], [6.567, 4.452, 9.366], [6.654, 5.325, 5.731], [9.489, 5.077, 10.308], [2.307, 5.9, 5.47], [6.117, 7.909, 5.09], [6.603, 5.81, 13.196], [0.992, 3.598, 6.664], [4.872, 4.288, 9.532], [8.722, 7.001, 5.261], [8.961, 7.662, 10.517], [6.251, 1.048, 8.238], [8.091, 9.01, 7.544], [8.035, 2.212, 12.819], [3.432, 8.661, 8.116], [6.9, 6.201, 14.732], [2.99, 5.445, 13.904], [0.709, 1.144, 8.111], [2.995, 7.935, 12.224], [4.889, 4.062, 7.243], [8.395, 6.156, 10.78], [2.571, 5.163, 7.944], [4.986, 8.916, 5.715], [2.95, 5.646, 10.787], [1.524, 0.09, 9.066], [0.953, 7.31, 10.73], [0.806, 8.001, 5.223], [0.138, 6.085, 6.888], [6.625, 2.439, 6.092], [3.192, 2.645, 12.07], [7.249, 0.849, 10.756], [8.019, 5.897, 12.343], [9.427, 2.396, 10.684], [7.039, 5.92, 9.89], [2.552, 7.163, 10.833], [2.778, 10.134, 8.108], [10.364, 8.477, 10.633], [1.266, 2.675, 7.999], [3.678, 4.028, 8.31], [6.469, 0.862, 6.613], [0.2, 3.155, 15.391], [2.661, 1.174, 11.926], [7.034, 3.416, 10.518], [7.447, 4.266, 7.873], [7.717, 10.283, 6.557], [4.834, 8.659, 7.322], [3.55, 8.438, 5.029], [6.623, 0.043, 9.494], [1.484, 5.181, 6.718], [7.299, 7.582, 7.307], [0.498, 3.816, 12.094], [7.848, 9.573, 9.016], [10.253, 9.39, 11.976], [5.354, 0.035, 5.688], [2.175, 0.678, 10.449], [2.321, 7.546, 5.651], [7.868, 6.185, 19.287], [9.45, 7.468, 16.651], [3.603, 4.424, 24.92], [6.048, 7.918, 24.968], [7.756, 1.065, 21.202], [6.368, 6.166, 23.156], [7.485, 0.919, 23.436], [2.74, 6.21, 19.196], [3.647, 6.163, 22.96], [2.64, 2.548, 19.28], [5.304, 5.831, 19.748], [8.902, 9.666, 22.959], [7.486, 4.418, 23.442], [8.856, 7.919, 24.917], [3.602, 0.919, 24.911], [2.236, 7.916, 23.438], [6.043, 0.914, 24.961], [1.462, 4.542, 19.276], [7.983, 2.69, 18.967], [2.658, 4.304, 17.49], [1.215, 0.958, 18.976], [1.121, 6.247, 15.682], [8.85, 0.921, 24.912], [6.014, 7.41, 17.706], [9.016, 9.65, 20.844], [10.15, 6.166, 24.545], [10.209, 0.771, 20.429], [2.237, 4.418, 23.442], [4.901, 9.664, 24.539], [6.367, 2.669, 23.154], [1.122, 9.667, 23.158], [6.712, 4.402, 19.27], [7.954, 9.531, 15.738], [6.047, 4.414, 24.971], [2.465, 7.936, 21.376], [8.895, 2.672, 22.96], [4.899, 6.165, 24.547], [2.233, 0.918, 23.44], [3.646, 2.674, 22.961], [9.17, 6.294, 20.803], [7.488, 7.916, 23.441], [3.769, 2.475, 20.955], [1.118, 6.166, 23.15], [10.368, 4.616, 20.721], [3.881, 3.143, 15.588], [7.684, 7.884, 21.335], [9.171, 2.711, 20.656], [8.854, 4.424, 24.917], [3.65, 9.664, 22.955], [1.116, 2.667, 23.15], [2.44, 0.918, 21.325], [10.089, 8.022, 20.485], [2.738, 4.409, 21.183], [0.305, 5.81, 18.191], [3.79, 2.445, 17.432], [0.144, 2.888, 18.906], [10.149, 9.666, 24.547], [3.683, 6.379, 20.918], [0.798, 7.914, 24.967], [0.792, 0.918, 24.969], [4.898, 2.667, 24.546], [7.779, 4.287, 21.181], [0.797, 4.414, 24.968], [5.83, 4.317, 17.384], [3.606, 7.917, 24.91], [3.609, 9.617, 20.776], [10.148, 2.667, 24.544], [6.38, 7.9, 19.61], [5.446, 1.399, 17.758], [6.282, 0.826, 19.48], [6.372, 9.665, 23.148], [8.896, 6.169, 22.959], [3.728, 9.745, 15.109], [4.947, 0.747, 20.962], [10.108, 2.53, 13.476], [5.938, 4.306, 13.312], [7.586, 9.65, 19.366], [4.968, 8.644, 11.75], [0.952, 9.03, 14.342], [6.008, 3.347, 15.245], [10.278, 0.613, 17.518], [3.649, 7.383, 16.339], [9.425, 2.488, 17.05], [3.335, 9.334, 17.282], [1.278, 0.92, 12.872], [4.297, 5.93, 17.654], [2.6, 7.49, 14.501], [7.853, 2.262, 15.635], [5.458, 1.328, 14.498], [10.09, 9.526, 16.113], [9.728, 0.374, 14.142], [4.952, 7.994, 21.032], [5.408, 3.004, 19.94], [1.222, 8.383, 17.155], [2.306, 9.793, 19.247], [4.973, 9.541, 19.062], [5.88, 9.578, 13.464], [2.016, 4.322, 15.39], [7.408, 7.577, 16.183], [3.96, 4.601, 12.242], [7.482, 0.535, 14.334], [3.77, 0.142, 12.589]]}, "structure_after_r2SCAN": {"cell_angstrom": [10.5, 10.5, 30.0], "elements": "Si Si O O Si O O Si O Si Si Si O O O O Si Si O O O O Si O O O O O Si O Si O O O O O Si O Si O Si O O O O O O O O O Si O Si Si Si Si O Si O O O O O Si Si O O O O O O Si O O O O O O Hf O O O O O Hf O O Hf O Hf O O Hf O O O Hf Hf O Hf Hf O O Hf O O O O Hf Hf O Hf Hf Hf O O O O Hf O O O O O O O Hf O Hf Hf O O Hf O O O O Hf Hf Hf O Hf O O O O Tm O O Tm O Tm O O Tm Tm O Tm Tm O O Tm O O O O O O O Tm Tm Tm Tm O", "tags": "100111101110010111010010101001011010100111000111111010001110000100111010112212212112222221111121121222211212222121211112221111112122212121211122111111111111111111111111111111", "positions_angstrom": [[0.424, 6.922, 16.812], [10.06, 7.42, 6.127], [2.42, 7.739, 7.266], [3.368, 8.024, 9.637], [0.322, 10.071, 13.157], [0.763, 3.494, 9.302], [5.479, 6.66, 12.296], [6.4, 3.985, 6.674], [5.373, 9.676, 9.934], [4.585, 0.027, 13.913], [7.859, 2.215, 11.143], [7.18, 6.887, 5.821], [9.618, 8.591, 7.179], [2.466, 0.974, 17.017], [2.889, 2.609, 8.19], [0.404, 9.441, 9.383], [10.323, 3.744, 10.58], [6.542, 4.443, 9.338], [6.654, 5.325, 5.731], [9.426, 5.043, 10.216], [2.307, 5.9, 5.47], [6.117, 7.909, 5.09], [6.581, 5.765, 13.066], [0.992, 3.598, 6.664], [4.846, 4.281, 9.539], [8.722, 7.001, 5.261], [8.92, 7.648, 10.401], [6.251, 1.048, 8.238], [8.091, 9.01, 7.544], [7.956, 2.223, 12.751], [3.432, 8.661, 8.116], [6.85, 6.019, 14.641], [2.965, 5.464, 13.709], [0.709, 1.144, 8.111], [2.92, 7.916, 12.134], [4.889, 4.062, 7.243], [8.366, 6.15, 10.694], [2.571, 5.163, 7.944], [4.986, 8.916, 5.715], [2.882, 5.625, 10.662], [1.505, 0.071, 9.029], [0.891, 7.275, 10.64], [0.806, 8.001, 5.223], [0.138, 6.085, 6.888], [6.625, 2.439, 6.092], [3.108, 2.651, 12.002], [7.2, 0.808, 10.76], [8.018, 5.93, 12.27], [9.392, 2.367, 10.63], [6.979, 5.919, 9.854], [2.486, 7.135, 10.755], [2.778, 10.134, 8.108], [10.322, 8.456, 10.527], [1.266, 2.675, 7.999], [3.678, 4.028, 8.31], [6.469, 0.862, 6.613], [0.19, 3.134, 15.294], [2.607, 1.174, 11.861], [7.003, 3.379, 10.449], [7.447, 4.266, 7.873], [7.717, 10.283, 6.557], [4.834, 8.659, 7.322], [3.55, 8.438, 5.029], [6.608, 0.027, 9.471], [1.484, 5.181, 6.718], [7.299, 7.582, 7.307], [0.412, 3.833, 12.066], [7.853, 9.58, 9.011], [10.194, 9.394, 11.849], [5.354, 0.035, 5.688], [2.131, 0.664, 10.403], [2.321, 7.546, 5.651], [7.845, 6.289, 19.005], [9.423, 7.451, 16.428], [3.563, 4.515, 24.66], [6.008, 8.009, 24.708], [7.699, 1.145, 20.969], [6.328, 6.258, 22.896], [7.445, 1.01, 23.176], [2.726, 6.277, 18.936], [3.607, 6.254, 22.699], [2.641, 2.594, 19.039], [5.285, 5.895, 19.53], [8.862, 9.757, 22.699], [7.446, 4.509, 23.182], [8.816, 8.01, 24.656], [3.562, 1.01, 24.651], [2.197, 8.007, 23.177], [6.003, 1.005, 24.7], [1.447, 4.599, 19.058], [7.974, 2.771, 18.765], [2.612, 4.323, 17.268], [1.203, 1.009, 18.818], [1.085, 6.213, 15.506], [8.81, 1.012, 24.652], [5.904, 7.508, 17.49], [8.966, 9.732, 20.589], [10.11, 6.257, 24.285], [10.167, 0.853, 20.252], [2.197, 4.509, 23.182], [4.862, 9.755, 24.279], [6.327, 2.76, 22.893], [1.082, 9.758, 22.898], [6.705, 4.49, 19.046], [7.916, 9.492, 15.588], [6.007, 4.504, 24.711], [2.432, 8.015, 21.124], [8.856, 2.763, 22.699], [4.859, 6.256, 24.287], [2.193, 1.009, 23.18], [3.606, 2.765, 22.701], [9.134, 6.383, 20.533], [7.448, 8.007, 23.181], [3.756, 2.56, 20.706], [1.078, 6.257, 22.89], [10.333, 4.699, 20.506], [3.916, 3.23, 15.398], [7.645, 7.965, 21.079], [9.165, 2.8, 20.444], [8.814, 4.515, 24.657], [3.61, 9.755, 22.695], [1.076, 2.758, 22.89], [2.388, 1.009, 21.061], [10.042, 8.117, 20.226], [2.692, 4.491, 20.933], [0.256, 5.853, 18.025], [3.731, 2.446, 17.194], [0.139, 2.937, 18.747], [10.109, 9.757, 24.286], [3.652, 6.46, 20.658], [0.758, 8.005, 24.707], [0.753, 1.009, 24.709], [4.859, 2.758, 24.286], [7.755, 4.404, 20.948], [0.757, 4.505, 24.707], [5.918, 4.429, 17.156], [3.566, 8.008, 24.65], [3.579, 9.696, 20.533], [10.108, 2.758, 24.284], [6.333, 7.999, 19.367], [5.438, 1.515, 17.531], [6.25, 0.924, 19.257], [6.333, 9.756, 22.888], [8.856, 6.26, 22.699], [3.635, 9.793, 14.963], [4.902, 0.84, 20.731], [10.008, 2.516, 13.422], [5.936, 4.259, 13.082], [7.547, 9.739, 19.115], [4.894, 8.623, 11.641], [0.884, 9.01, 14.202], [6.058, 3.395, 15.086], [10.241, 0.632, 17.392], [3.623, 7.394, 16.12], [9.389, 2.513, 16.914], [3.276, 9.324, 17.09], [1.235, 0.911, 12.802], [4.274, 5.932, 17.404], [2.523, 7.479, 14.331], [7.876, 2.243, 15.449], [5.413, 1.335, 14.375], [10.044, 9.543, 15.973], [9.666, 0.351, 14.008], [4.913, 8.077, 20.785], [5.399, 3.09, 19.72], [1.186, 8.378, 16.952], [2.26, 9.83, 19.032], [4.936, 9.65, 18.84], [5.815, 9.548, 13.386], [1.998, 4.301, 15.154], [7.364, 7.522, 16.007], [3.959, 4.58, 12.077], [7.419, 0.489, 14.189], [3.747, 0.144, 12.462]]}, "notes_on_the_results": {"known_limit": "Where our DFT code holds a lanthanide's 4f shell in the core, it uses pslibrary's PAW files with an added f projector. That projector was set by agreement with VASP, so a repeat in VASP isn't wholly independent. "}, "run_times": ["melt and quench of 2 cells with the learned potential PET-MAD, 64 runs (174 atoms): 3,238 to 5,021 s each on 4 vCPUs (AMD EPYC).", "r²SCAN relaxation in our DFT code, 128 runs (174 atoms): 156 to 1,093 s each on 16 vCPUs (AMD EPYC, Intel Xeon).", "HSE06 single point in our DFT code, 4 runs (174 atoms): 609 to 1,750 s each on 16 vCPUs (AMD EPYC, Intel Xeon)."]}